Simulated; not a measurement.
{"formula": "PtSnSi", "space_group": "R-3m", "property": "band gap", "method": {"name": "HSE06, without phonons or spin–orbit coupling", "program": "dft", "known_error": "In our tests HSE06 closed several narrow gaps, of up to 0.3 eV, and an optical one of 0.75 eV. A zero can also be false where the real crystal has a lower symmetry."}, "notes": ["The remaining notes are on the crystal's structure and ground state.", "r²SCAN puts grey tin, the reference for Sn, about 0.1 eV per atom too far below white tin, the metal (against the real difference in Mehl et al., arXiv:2010.07168). So a metal's formation energy can be about 0.1 eV too high for each Sn atom, as our fit to measured intermetallics also finds, with a wide scatter. That changes its energy above the hull only where elemental Sn is a competing phase."], "values": {"band_gap_eV": 0.0, "band_gap_with_spin_orbit_eV": null}, "structure": {"cell": {"a": 3.932, "c": 26.638}, "sites": [["Pt", "6c", 0, 0, 0.1055], ["Sn", "6c", 0, 0, 0.377], ["Si", "6c", 0, 0, 0.1969]], "relaxed_in": "r²SCAN", "starting_structure": "a calculated one from the Alexandria database"}, "ground_state": {"method": "r²SCAN", "program": "dft", "energy_above_hull_meV_per_atom": 32, "band_gap_eV": 0.0, "band_gap_with_spin_orbit_eV": 0.0, "magnetic_order": "none"}, "notes_on_the_results": {"notes": ["HSE06 with spin–orbit coupling wasn't run, since so plain a metal would have no gap with it either."]}, "run_times": {"this_property": ["HSE06 single point with band energies (6 atoms, 121 k-points, bands at 8 k-points): 21 s on 16 vCPUs (AMD EPYC)."]}}